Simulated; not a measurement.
{"formula": "CoTi(SO4)3", "space_group": "Cc", "property": "Bader charges", "method": {"name": "r²SCAN+U (U = 2.3 eV on Co and 1.4 eV on Ti), with Bader's analysis of the density", "program": "our DFT code", "known_error": "In our tests on over 100 crystals, our DFT code's and VASP's mean charges of an element differed by 0.01 e in the median, and by about 0.3 e at most, in perchlorates, where our DFT code's match a calculation with all the electrons."}, "notes": ["Sites are numbered by element in the order of the structure's list, and are given only where an element's atoms differ by 0.05 e or more.", "A Bader charge is not an oxidation state: in a salt it's usually smaller, and in an alloy it also counts how the atoms share the space.", "Our own script averages the atoms' charges, and gives any maximum of the density on a bond between two like atoms of a non-metal or metalloid to those atoms.", "The remaining notes are on the crystal's structure and ground state.", "In our tests on oxides, the gap in r²SCAN with a U missed measured ones by 0.5 eV on average, and was about as often too wide as too narrow.", "r²SCAN+U can choose the wrong magnetic order, or give one to a crystal that really has none.", "With a U, an order of the d orbitals can distort a crystal far more than it really does."], "structure": {"cell": {"a": 14.336, "b": 8.211, "c": 9.217, "beta": 121.42}, "sites": [["Co", "4a", 0, 0.2469, 0], ["Ti", "4a", 0.1959, 0.2499, 0.5853], ["S", "4a", 0.1009, 0.0404, 0.7925], ["S", "4a", 0.2399, 0.3956, 0.2905], ["S", "4a", 0.452, 0.1109, 0.7898], ["O", "4a", 0.0155, 0.06, 0.1607], ["O", "4a", 0.0395, 0.2932, 0.4375], ["O", "4a", 0.0566, 0.1707, 0.8436], ["O", "4a", 0.1673, 0.2804, 0.1617], ["O", "4a", 0.1702, 0.1106, 0.7302], ["O", "4a", 0.1797, 0.0617, 0.4431], ["O", "4a", 0.2076, 0.434, 0.725], ["O", "4a", 0.2263, 0.3896, 0.4417], ["O", "4a", 0.3507, 0.21, 0.7322], ["O", "4a", 0.3526, 0.369, 0.3412], ["O", "4a", 0.439, 0.0476, 0.3439], ["O", "4a", 0.474, 0.1008, 0.6534]], "relaxed_in": "r²SCAN+U (U = 2.3 eV on Co and 1.4 eV on Ti)", "starting_structure": "a guess, made by putting other elements into another crystal's structure, and relaxing or resizing it with learned potentials"}, "values": {"mean_charges_e": {"Co": 1.57, "Ti": 2.5, "S": 4.14, "O": -1.37}, "charges_of_unlike_sites_e": {"O1": -1.4, "O2": -1.35, "O3": -1.39, "O4": -1.4, "O5": -1.35, "O6": -1.35, "O7": -1.35, "O8": -1.35, "O9": -1.35, "O10": -1.4, "O11": -1.4, "O12": -1.4}, "mean_basin_volumes_Å3": {"Co": 9.4, "Ti": 6.9, "S": 3.4, "O": 15.6}}, "ground_state": {"method": "r²SCAN+U", "program": "our DFT code", "energy_above_hull_meV_per_atom": 0, "magnetic_order": "antiferromagnetic"}, "notes_on_the_results": {"notes": ["The basins leave out 8% of the cell, where the density is under 0.001 electrons per bohr³.", "The remaining notes are on the crystal's structure and ground state.", "The crystal's relaxation began in space group R3c with 34 atoms in the primitive cell, and didn't keep that symmetry."]}, "run_times": {"this_property": ["Our DFT code, r²SCAN+U single point with Bader charges (34 atoms, 96 k-points, spin-polarised): 3.0 min on 16 vCPUs (AMD EPYC)."]}}